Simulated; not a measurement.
{"formula": "CdAlRhO4", "space_group": "P4_122", "property": "spin–orbit splittings at the band edges", "method": {"name": "r²SCAN with spin–orbit coupling", "program": "dft", "known_error": "In our tests on 11 semiconductors with no atom heavier than tellurium, r²SCAN's split-off energies were typically 5% under the measured ones (in Carrier and Wei, arXiv:cond-mat/0403409), while its gaps are usually too narrow, and its spin splittings have had only one test against measurement (Sakano et al., arXiv:1205.3005)."}, "notes": ["The bands, and so the gap, were made self-consistent with spin–orbit coupling, with no atom moved.", "Coordinates of k are in the reciprocal axes of the conventional cell.", "The remaining notes are on the crystal's structure and ground state.", "The gap of an oxide of Zn, Cd, In or tetravalent Sn in r²SCAN is often half the real one."], "values": {"r²SCAN_gap_without_the_coupling_eV": 1.98, "r²SCAN_gap_with_the_coupling_eV": 1.94, "valence_top_at": "near k = (0.35, 0.35, 0.46)", "conduction_bottom_at": "Γ", "valence_spin_splitting_meV": 100, "conduction_spin_splitting_meV": 0, "conduction_spin_splitting_coefficient_α_eV_Å": "under 0.05"}, "structure": {"cell": {"a": 6.059, "c": 8.548}, "sites": [["Cd", "4c", 0.2623, 0.2623, 0.375], ["Al", "4a", 0, 0.2315, 0], ["Rh", "4b", 0.5, 0.2311, 0], ["O", "8d", 0.0202, 0.2322, 0.775], ["O", "8d", 0.2341, 0.4427, 0.9871]], "relaxed_in": "r²SCAN", "starting_structure": "a calculated one from the Open Quantum Materials Database"}, "ground_state": {"method": "r²SCAN", "program": "dft", "energy_above_hull_meV_per_atom": 0, "magnetic_order": "none"}, "notes_on_the_results": {"notes": ["Without the coupling, neither edge is a threefold level that lies clear of the other bands, so no split-off energy is given.", "Spins at the valence edge: the next level's spin isn't opposed to the edge's. The edge and the nearest level with an opposed spin lie 104 meV apart. The edge is a valley away from the k-points at which time reversal makes them meet, so it has no linear coefficient. Of such points the band comes nearest to the edge at M, 12 meV lower, near which its branches part by 2αk, with α of 0.07 eV Å across [0 0 1] and next to nothing along it.", "Spins at the conduction edge: the band's two branches lie within 1 meV of each other. Near Γ they have no splitting that is linear in k, or one with a coefficient under 0.05 eV Å."]}, "run_times": {"this_property": ["r²SCAN+SOC single point with band energies (28 atoms, 36 k-points, with a search for the band edges over many further k-points): 1.7 min on 16 vCPUs (Intel Xeon)."]}}